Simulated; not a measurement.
{"formula": "CdZn3Se4", "space_group": "Amm2", "property": "point defect", "of": {"defect": "Cd vacancy"}, "method": {"name": "r²SCAN+rVV10 supercell at one k-point, searched from several starting structures in PBEsol, corrected for its size, and set against HSE06's band edges", "program": "VASP 6.6.1, with our DFT code for the band edges and the permittivity, and pydefect 0.10.1 for the correction", "known_error": "This sort of defect wasn't checked systematically, but donors' levels deeper than 0.1 eV were 0.4 eV from measured ones on average, and anion vacancies' 0.6 eV, and localised holes were up to 0.8 eV too deep; formation energies were 0.5 eV off for Schottky and Frenkel pairs, nearly all in halides, and a like calculation of neutral oxygen vacancies was 0.8 eV off."}, "notes": ["Charges from +4 to −2 were calculated, in a supercell of 48 atoms whose images lie 10.8 Å apart. There, at one mean-value k-point, away from Γ, VASP relaxed 30 defect structures with PBEsol, and then, with r²SCAN+rVV10, the best at each charge that the defect held. A relaxation stops, often at its first step in the second functional, once it is predicted to gain under 4 meV more in the first or 8 meV in the second, and that gain is counted. One that runs out of steps may have up to 50 meV left. The size correction (after Kumagai and Oba) uses a static permittivity of 9.6 to 9.7 by axis.", "At a charge of 0 or above, the vacancy's holes can bond the anions around it in many ways. So further starting structures brought those anions together, or moved one towards the empty site. The most promising new structures, if any, were also relaxed in r²SCAN+rVV10, and count where it finds them clearly lower. A still lower one isn't ruled out.", "The remaining notes are on the crystal's structure and ground state.", "The gap in r²SCAN+rVV10 is typically 20 to 30% too narrow, by our tests."], "caution": "Some of these results are doubtful; see the notes after them.", "structure": {"cell": {"a": 4.057, "b": 8.147, "c": 11.548}, "sites": [["Cd", "2a", 0, 0, 0], ["Zn", "2a", 0, 0, 0.4969], ["Zn", "4e", 0.5, 0.2486, 0.2477], ["Se", "2b", 0.5, 0, 0.3722], ["Se", "2b", 0.5, 0, 0.8606], ["Se", "4d", 0, 0.2381, 0.6284]], "relaxed_in": "r²SCAN+rVV10", "starting_structure": "a calculated one from the Materials Project"}, "values": {"host_band_gap_eV": 2.03, "stable_charges": null, "transition_levels": [{"charges": "0/-1", "above_valence_band_eV": null, "below_conduction_band_eV": null}, {"charges": "-1/-2", "above_valence_band_eV": 0.95, "below_conduction_band_eV": 1.08}], "formation_energy_with_fermi_level_at_valence_band_top_eV": {"+2": 1.73, "0": null, "-1": 2.12, "-2": 3.08}, "formation_energy_with_fermi_level_in_mid_gap_eV": 1.04, "growth_for_these_energies": {"favours_the_defect": "most", "chemical_potentials_from_elements_at_0_K_eV": {"Cd": -1.45}, "in_equilibrium_with": ["the phases into which the crystal would decompose, in its place", "elemental Se", "solid CdSe from the Materials Project"]}, "opposite_growth": {"chemical_potentials_from_elements_at_0_K_eV": {"Cd": 0.0}, "in_equilibrium_with": ["the phases into which the crystal would decompose, in its place", "elemental Cd"], "adds_to_formation_energy_eV": 1.45}, "unpaired_electrons": {"-1": 1, "-2": 0}, "capture_of_a_carrier": {"charge_before": -1, "captures": "electron", "zero_phonon_line_eV": 1.08, "relaxation_energy_eV": 0.28, "mean_phonon_energy_meV": 18, "huang_rhys_factor": 15.8, "classical_barrier_to_nonradiative_capture_eV": 0.56, "emission_peak_if_radiative_eV": 0.8, "emission_width_at_300_K_eV": 0.29}}, "ground_state": {"method": "r²SCAN+rVV10", "program": "our DFT code", "energy_above_hull_meV_per_atom": 19, "magnetic_order": "none"}, "notes_on_the_results": {"notes": ["Aligned by the mean electrostatic potential, HSE06's valence-band top lies 0.30 eV below r²SCAN+rVV10's, and its conduction-band bottom 0.27 eV above r²SCAN+rVV10's, whose gap is 1.46 eV with the supercell's settings. Unless it is said below, a deep level stays put while those edges move, so its depth changes by that edge's shift.", "The level (0/−1) isn't given: a further hole may well be held like the one before it, but this method can't show how deeply. At the level (−1/−2) the hole is localised on a single Se (one with 1 Cd and 2 Zn neighbours), though it is at the point of spreading. Its energy is taken from the orbital that it empties, in the distorted cell with that orbital filled, since r²SCAN would spread it out, and moves with the valence-band top from r²SCAN to HSE06.", "At a charge of −2, its 4 nearest Se (at first 2.59 Å away) move about 0.3 Å inwards. At a charge of +2, one Se atom nearby moves 3.0 Å, into the empty site, and then has 3 Se at 2.55 to 2.58 Å. At a charge of −1 the defect has the localised hole. 46% of its orbital is on one Se, with 14% on another Se nearby. The first Se's 2 bonds to Zn, of 2.39 Å, lengthen by 0.07 Å, and its bond to Cd, of 2.56 Å, lengthens by 0.06 Å. The Se moves 0.23 Å relative to those neighbours.", "These energies put the crystal 19 meV per atom above its competing phases of other formulas, which is within the functional's error, so it is taken as level with them, which narrows the chemical potentials' range or fixes them.", "At a charge of −1 the defect can capture an electron from the conduction-band bottom, which frees 1.08 eV. The atoms then move, and give 0.28 eV to phonons, so the emission peaks at 0.80 eV. Of that relaxation, 0.08 eV is the correction for the cell's size, mostly for the ions' polarisation beyond it. The motion and its forces are only those within the cell. By the forces that set off that motion, the phonons' mean energy is 18 meV, and so the Huang–Rhys factor is 16. That makes the band 0.17 eV wide at half its height in the cold, and 0.29 eV at 300 K. The two states' parabolas cross 0.56 eV up, which is the classical barrier to capture without light. Any error in HSE06's gap passes into these energies. For the capture's relaxation, the trapped hole's structure was relaxed again, with a looser limit on the hole's spread, until its atoms came to rest. It then has 60% of its orbital on its two leading atoms, and is bound 0.01 eV more deeply. Its level and structure as given here, and the energy that is freed, are from before that last step. Stiff modes rule the phonons' mean energy, so the Huang–Rhys factor is a lower bound. In our tests in GaN, this method's emission peaks were 0.15 to 0.9 eV too low.", "These further numbers aren't settled. A state at a charge of 0 isn't counted, since this method can't put a further, loosely held hole on the same footing as the trapped first one. If it is counted, then by r²SCAN+rVV10's own states, at +4, +3, +2, +1, 0 and −2, without the trapped one, (+2/0) lies 0.13 eV above the valence-band top, and (0/−2) lies 0.54 eV above the valence-band top.", "Whether a charge more positive than 0 is stable isn't known, since that turns on an energy that this method can't give.", "These numbers aren't settled, and are only for information. The charges that came out stable are +2, −1 and −2. With the Fermi level at the valence-band top, the formation energy came out at 2.07 eV or less at a charge of 0. A bound isn't a run's energy, but that of the next charge with a weakly bound carrier added. Counted from the valence-band top, the runs put the level (+2/−1) at 0.13 eV.", "With the Fermi level less than 0.49 eV below the conduction-band bottom its energy is below zero, so it would form until it had pushed the Fermi level back.", "At a charge of +2 it has in effect become Se on Cd's site beside a vacancy of Se. No barrier to that change was calculated, so a plain vacancy may persist, with other levels. Only the nearest neighbours are listed, so longer bonds may be left out.", "The remaining notes are on the crystal's structure and ground state.", "Another structure of this formula, one from the Materials Project in space group P-43m, lies 6 meV per atom below the crystal."]}, "run_times": {"this_property": ["Our DFT code, r²SCAN single point, 2 runs (8 atoms): 9 s (54 k-points) and 20 s (224 k-points) on 4 vCPUs (AMD EPYC).", "Our DFT code, r²SCAN single point with band energies, 2 runs (8 atoms, 54 k-points): 8 s (bands at 4 k-points) and 14 s (bands at 76 k-points) on 4 vCPUs (AMD EPYC).", "Our DFT code, HSE06 single point (8 atoms, 54 k-points): 24 s on 16 vCPUs (AMD EPYC).", "Our DFT code, r²SCAN single point with band energies (8 atoms, 96 k-points, bands at 4 k-points): 11 s on 4 vCPUs (Intel Xeon).", "Our DFT code, r²SCAN DFPT Γ-point phonons, permittivity and Born charges with their ground state (8 atoms, 80 k-points, 539-point k-mesh for the density and further k-points of its own for the field's response): 2.6 min on 16 vCPUs (Intel Xeon).", "pydefect, finite-size charge corrections, 34 runs: 2 to 6 s each on 4 vCPUs, summing to 77 s.", "Its runs, timed or not, include those on the perfect crystal, and any on an element, but not those behind its hull of competing phases."]}}